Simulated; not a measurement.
{"formula": "Ce3Os", "space_group": "Pnma", "property": "a calculation that gave no result", "of": {"calculation": "magnetocrystalline anisotropy", "settings": {"functional": "r2SCAN", "self-consistent": false}}, "method": {"name": "magnetocrystalline anisotropy, for the crystal as relaxed in r²SCAN", "program": "dft"}, "notes": ["The remaining notes are on the crystal's structure and ground state.", "r²SCAN leaves the 4f electron of trivalent Ce at the Fermi level, which can make an insulator a metal. A partly filled 4f shell has several states in r²SCAN, and a calculation can end in one that is up to 0.1 eV per atom above the lowest.", "r²SCAN can give a metal moments that are too large, or that the real one lacks, and can choose the wrong order."], "structure": {"cell": {"a": 7.2, "b": 9.82, "c": 6.395}, "sites": [["Ce", "4c", 0.0573, 0.25, 0.1373], ["Ce", "8d", 0.165, 0.0654, 0.6613], ["Os", "4c", 0.374, 0.25, 0.9549]], "relaxed_in": "r²SCAN", "starting_structure": "a calculated one from the Materials Project"}, "ground_state": {"method": "r²SCAN", "program": "dft", "energy_above_hull_meV_per_atom": 16, "magnetic_order": "ferromagnetic"}, "notes_on_the_results": {"notes": ["The anisotropy is not settled, since the spins' response to spin–orbit coupling could not be solved."]}, "run_times": {"this_calculation": ["r²SCAN single point with force-theorem magnetic anisotropy, stopped by an error (16 atoms, 108 k-points, spin-polarised): 9.8 min on 16 vCPUs (AMD EPYC)."]}}